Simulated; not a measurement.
{"formula": "Ba2MgSi2O7", "space_group": "P-42_1m", "property": "core-level shift in X-ray photoemission", "of": {"line": "Mg 2p", "reference": "magnesium, in space group 194"}, "method": {"name": "r²SCAN without spin–orbit coupling, with a core electron taken out of one atom in a supercell of 48 atoms, and the valence electrons relaxed (ΔSCF). Our own script subtracts the reference crystal's result", "program": "VASP 6.6.1, with our DFT code and pydefect 0.10.1 for a charged supercell's images", "known_error": "In our tests on 16 lines of oxides with a gap, 11 shifts were 0.4 to 1.5 eV above the measured ones, by 1.1 on average, and the others, which were Ti's and those of the narrow-gap Bi₂O₂Se, were up to 0.8 below them."}, "notes": ["The hole leaves the supercell charged. The screening part includes a correction of +0.82 eV for its periodic images, with the electrons' permittivity of 2.8 to 2.9 that our DFT code gives in r²SCAN.", "Where Mg is bonded to oxygen or fluorine, as here, its line is less sure than usual. In our tests on oxides, a second code's shifts differed from VASP's by 0.3 to 0.5 eV.", "Counted from the valence band's top, as the known error's measurements of such crystals are too, a shift tells as much of that top as of the atom's charge. Counted from the Fermi level, as most spectra are, the line would lie higher by up to that top's real distance from the conduction band. The top is r²SCAN's, whose error differs between kinds of state, so a small shift between two crystals with unlike tops may be the functional's.", "A positive shift is a higher binding energy than the reference's. The initial-state part is from the level's depth in the ground state, and the screening part is positive where the hole is screened less well than in the reference. Satellites, vibrations and surfaces are left out.", "The level's depth is from the crystal's own cell, and the screening part from two runs of the supercell with the same settings, with the hole and without. There the hole's atom is a species of its own, and the others may have softer PAW files.", "The reference was calculated at its measured structure.", "The remaining notes are on the crystal's structure and ground state.", "The gap in r²SCAN is typically 20 to 30% too narrow, by our tests."], "structure": {"cell": {"a": 8.214, "c": 5.424}, "sites": [["Ba", "4e", 0.1648, 0.6648, 0.4899], ["Mg", "2a", 0, 0, 0], ["Si", "4e", 0.3629, 0.8629, 0.0448], ["O", "2c", 0, 0.5, 0.8616], ["O", "4e", 0.3593, 0.8593, 0.7487], ["O", "8f", 0.0778, 0.1944, 0.8226]], "relaxed_in": "r²SCAN", "starting_structure": "a calculated one from the Materials Project"}, "values": {"binding_energy_from_the_valence_band_top_eV": 47.77, "binding_energy_shift_eV": -1.73, "initial_state_part_eV": -4.35, "screening_part_eV": 2.62, "counted_from": "the valence band's top", "reference_counted_from": "the Fermi level"}, "ground_state": {"method": "r²SCAN", "program": "our DFT code", "energy_above_hull_meV_per_atom": 0, "magnetic_order": "none"}, "run_times": {"this_property": ["Our DFT code, r²SCAN DFPT permittivity and Born charges with their ground state (24 atoms, 24 k-points, further k-points of its own for the field's response): 16 s on 16 vCPUs (AMD EPYC).", "pydefect, image-charge correction: 2 s on 4 vCPUs (Intel Xeon).", "Its runs, timed or not, include those on its reference."]}}